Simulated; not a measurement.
{"formula": "Ag5ZnGa8", "space_group": "I-4", "property": "optical response and colour of a metal", "method": {"name": "r²SCAN", "program": "dft", "known_error": "In our tests on 21 metals, its reflectance near 633 nm missed the measured one by 4 percentage points in the median, but by 19 to 28 in copper, TiN and AuAl₂, and in an earlier test by 38 in VN."}, "notes": ["The spectrum is that of independent particles, without local fields or spin–orbit coupling. The free electrons' damping isn't calculated, but taken as 0.1 eV. The transitions between bands are smeared by 0.1 eV, and their lifetimes, which would smooth peaks and dips, are left out.", "A reflectance is a flat surface's at normal incidence, and the colour is that of its mirror reflection in daylight. They and ε are means over polarisations. The film is free-standing and has that mean ε, and the sunlight is AM1.5G. The sphere is far smaller than the wavelength, and a value for a range is a mean over photon energy.", "r²SCAN puts the filled d bands of Ag too high, so any transitions from them begin too low, in a true metal by some tenths of an eV.", "The lowest plasmon is taken as the first energy at which ε₁ rises through zero with an ε₂ under 2, or under 5 if that zero is sharp. The strongest peak of energy loss can lie far higher. Over 8 eV ε₁ often grazes zero, so the plasmon can be many eV wide, and another zero could have counted. Its energy hasn't been tested against measurement."], "caution": "The crystal's structure or ground state is in some doubt; see the notes after the results.", "structure": {"cell": {"a": 8.68, "c": 6.75}, "sites": [["Ag", "2a", 0, 0, 0], ["Ag", "8g", 0.0883, 0.1546, 0.6483], ["Zn", "2c", 0, 0.5, 0.25], ["Ga", "8g", 0.1088, 0.3805, 0.9184], ["Ga", "8g", 0.1248, 0.2183, 0.2495]], "relaxed_in": "r²SCAN", "starting_structure": "a calculated one from the Alexandria database"}, "values": {"unscreened_plasma_energy_of_free_electrons_eV": 4.47, "least_unscreened_plasma_energy_over_polarisations_eV": 4.07, "polarisation_of_plasmon_and_onset": "across c", "lowest_plasmon_eV": 12.22, "interband_onset_eV": null, "reflectance_percent": {"450 nm": 78, "550 nm": 80, "633 nm": 80, "650 nm": 81}, "permittivity_at_633_nm": {"ε1": -30, "ε2": 25}, "interband_ε2": {"0.5 eV": 192, "0.75 eV": 125, "1 eV": 84, "1.25 eV": 66, "1.5 eV": 49, "2 eV": 24, "3 eV": 9.0, "5 eV": 3.3}, "plasmonic_quality_−ε1/ε2_at_633_nm": 1.2, "colour_CIELAB": {"L*": 92, "a*": 0, "b*": 1, "C*": 1}, "sunlight_absorbed_by_an_opaque_piece_percent": 20, "daylight_through_a_10_nm_film_percent": 15, "width_of_hyperbolic_range_eV": 0.0, "absorption_of_a_small_sphere_in_water_um2_per_um3": {"400 to 700 nm": 8.2, "700 to 1350 nm": 1.8}, "mean_interband_ε2_from_800_to_2500_nm": 97}, "ground_state": {"method": "r²SCAN", "program": "dft", "energy_above_hull_meV_per_atom": 108, "magnetic_order": "none"}, "notes_on_the_results": {"notes": ["The free electrons' plasma energy is 4.47 eV (4.7 across c and 4.1 along c). The plasmon is given for light polarised across c, where the crystal conducts best. With the transitions between bands, the lowest plasmon lies at 12.22 eV, where that polarisation's ε₁ rises through zero and ε₂, with the free electrons' part, is 0.86.", "For light polarised across c, the ε₂ of the transitions between bands is already over 1 at 0.3 eV, the lowest energy that is looked at, so no onset is given. A clear window, in which it stays under 1 just above the plasmon, is looked for only where the plasmon lies under 5 eV.", "At 633 nm, depending on the polarisation, it reflects 80% across c and 82% along c, a contrast of 2 points.", "The absorption of a small sphere of it in water has no strong, clear peak between 0.5 and 5 eV, but rises to 151 μm² per μm³ by 5 eV. The sphere's plasmon needs ε₁ near −3.5 and a small ε₂.", "The remaining notes are on the crystal's structure and ground state.", "The crystal's relaxation moved far from the starting structure."]}, "run_times": {"this_property": ["r²SCAN single point with independent-particle optics (14 atoms, 256 k-points, 128-point k-mesh for the optics, 182 bands, k·p interpolation between the k-points): 3.4 min on 4 vCPUs (Intel Xeon)."]}}